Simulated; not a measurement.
{"series": "Ions by the loss of H from CHBr2X, in the gas", "what_changes": "the ligand X", "about": "These values are gathered from the members' own records, and the series may have further members that aren't given here. A pair of members is compared in the methods that have both. The methods disagree on it if two put it in opposite orders, each by more than any stated margin, and it's otherwise too close to tell if one is within that margin. Signs are counted likewise. A percentage is null where the mean size is within the margin. Agreement between methods doesn't show that they're right.", "quantities": [{"quantity": "the threshold at 0 K of dissociative attachment, with the electron on what is lost, in eV", "methods_and_checks": ["A threshold is the least energy that an electron has to bring for the parts at rest, with no barrier or resonance calculated, and a negative one means that the step gives out energy. Single points in PySCF, in a triple-zeta basis with diffuse functions (quadruple zeta for CCSD(T)), on ωB97X-D3(BJ) structures, with a shared spin–orbit shift and, unless the value is vertical, zero-point energy. A member may never have been made. Each ion has the lowest form that any start reached. Other isomers weren't searched for, and may lie lower. Thresholds of attachment aren't checked against measurements."], "members": [{"member": "e⁻ + CHFBr2 → CFBr2 + H⁻ (X = F)", "ωB97M-V": 3.35, "PBE0-D3(BJ)": 3.34, "r²SCAN-D4": 3.18, "B2GP-PLYP-D3(BJ)": 3.51, "CCSD(T)": 3.39}, {"member": "e⁻ + CHClBr2 → CClBr2 + H⁻ (X = Cl)", "ωB97M-V": 3.2, "PBE0-D3(BJ)": 3.18, "r²SCAN-D4": 3.03, "B2GP-PLYP-D3(BJ)": 3.36, "CCSD(T)": 3.25}], "agreement": {"margin": 0.05, "all methods": {"on_each_member's_sign": {"agree": 2, "disagree": 0}, "on_each_pair's_order": {"agree": 1, "disagree": 0}}, "PBE0-D3(BJ) against ωB97M-V": {"on_each_member's_sign": {"agree": 2, "disagree": 0}, "on_each_pair's_order": {"agree": 1, "disagree": 0}, "mean_difference": -0.015, "mean_absolute_difference_as_percent_of_the_mean_size": 0.5, "mean_absolute_difference_in_changes_between_members_as_percent_of_their_mean_size": 6.7}, "r²SCAN-D4 against ωB97M-V": {"on_each_member's_sign": {"agree": 2, "disagree": 0}, "on_each_pair's_order": {"agree": 1, "disagree": 0}, "mean_difference": -0.17, "mean_absolute_difference_as_percent_of_the_mean_size": 5.2, "mean_absolute_difference_in_changes_between_members_as_percent_of_their_mean_size": 0.0}, "B2GP-PLYP-D3(BJ) against ωB97M-V": {"on_each_member's_sign": {"agree": 2, "disagree": 0}, "on_each_pair's_order": {"agree": 1, "disagree": 0}, "mean_difference": 0.16, "mean_absolute_difference_as_percent_of_the_mean_size": 4.9, "mean_absolute_difference_in_changes_between_members_as_percent_of_their_mean_size": 0.0}, "CCSD(T) against ωB97M-V": {"on_each_member's_sign": {"agree": 2, "disagree": 0}, "on_each_pair's_order": {"agree": 1, "disagree": 0}, "mean_difference": 0.045, "mean_absolute_difference_as_percent_of_the_mean_size": 1.4, "mean_absolute_difference_in_changes_between_members_as_percent_of_their_mean_size": 6.7}}}, {"quantity": "the threshold at 0 K of dissociative ionisation, in eV", "methods_and_checks": ["A threshold is the least energy that an electron has to bring for the parts at rest, with no barrier or resonance calculated, and a negative one means that the step gives out energy. Single points in PySCF, in a triple-zeta basis with diffuse functions (quadruple zeta for CCSD(T)), on ωB97X-D3(BJ) structures, with a shared spin–orbit shift and, unless the value is vertical, zero-point energy. A member may never have been made. Each ion has the lowest form that any start reached. Other isomers weren't searched for, and may lie lower. The check that follows covers only the members that are marked as within it. On 16 measured thresholds of dissociative ionisation (of halomethanes, three hydrides and three carbonyls), ωB97M-V is off by a mean of 0.25 eV (2.1%), which passes the limit of 3% that was set beforehand, as do its trends."], "members": [{"member": "e⁻ + CHFBr2 → CFBr2⁺ + H + 2 e⁻ (X = F)", "note": "It's within the check.", "ωB97M-V": 12.04, "PBE0-D3(BJ)": 11.95, "r²SCAN-D4": 11.88, "B2GP-PLYP-D3(BJ)": 11.98, "CCSD(T)": 12.13}, {"member": "e⁻ + CHClBr2 → CClBr2⁺ + H + 2 e⁻ (X = Cl)", "note": "It's within the check.", "ωB97M-V": 11.81, "PBE0-D3(BJ)": 11.66, "r²SCAN-D4": 11.58, "B2GP-PLYP-D3(BJ)": 11.69, "CCSD(T)": 11.87}], "agreement": {"margin": 0.05, "all methods": {"on_each_member's_sign": {"agree": 2, "disagree": 0}, "on_each_pair's_order": {"agree": 1, "disagree": 0}}, "PBE0-D3(BJ) against ωB97M-V": {"on_each_member's_sign": {"agree": 2, "disagree": 0}, "on_each_pair's_order": {"agree": 1, "disagree": 0}, "mean_difference": -0.12, "mean_absolute_difference_as_percent_of_the_mean_size": 1.0, "mean_absolute_difference_in_changes_between_members_as_percent_of_their_mean_size": 26.1}, "r²SCAN-D4 against ωB97M-V": {"on_each_member's_sign": {"agree": 2, "disagree": 0}, "on_each_pair's_order": {"agree": 1, "disagree": 0}, "mean_difference": -0.195, "mean_absolute_difference_as_percent_of_the_mean_size": 1.6, "mean_absolute_difference_in_changes_between_members_as_percent_of_their_mean_size": 30.4}, "B2GP-PLYP-D3(BJ) against ωB97M-V": {"on_each_member's_sign": {"agree": 2, "disagree": 0}, "on_each_pair's_order": {"agree": 1, "disagree": 0}, "mean_difference": -0.09, "mean_absolute_difference_as_percent_of_the_mean_size": 0.8, "mean_absolute_difference_in_changes_between_members_as_percent_of_their_mean_size": 26.1}, "CCSD(T) against ωB97M-V": {"on_each_member's_sign": {"agree": 2, "disagree": 0}, "on_each_pair's_order": {"agree": 1, "disagree": 0}, "mean_difference": 0.075, "mean_absolute_difference_as_percent_of_the_mean_size": 0.6, "mean_absolute_difference_in_changes_between_members_as_percent_of_their_mean_size": 13.0}}}, {"quantity": "the threshold at 0 K of dissociative attachment, with the electron on what remains, in eV", "methods_and_checks": ["A threshold is the least energy that an electron has to bring for the parts at rest, with no barrier or resonance calculated, and a negative one means that the step gives out energy. Single points in PySCF, in a triple-zeta basis with diffuse functions (quadruple zeta for CCSD(T)), on ωB97X-D3(BJ) structures, with a shared spin–orbit shift and, unless the value is vertical, zero-point energy. A member may never have been made. Each ion has the lowest form that any start reached. Other isomers weren't searched for, and may lie lower. Thresholds of attachment aren't checked against measurements."], "members": [{"member": "e⁻ + CHFBr2 → CFBr2⁻ + H (X = F)", "ωB97M-V": 1.77, "PBE0-D3(BJ)": 1.75, "r²SCAN-D4": 1.57, "B2GP-PLYP-D3(BJ)": 1.75, "CCSD(T)": 1.74}, {"member": "e⁻ + CHClBr2 → CClBr2⁻ + H (X = Cl)", "ωB97M-V": 1.77, "PBE0-D3(BJ)": 1.71, "r²SCAN-D4": 1.55, "B2GP-PLYP-D3(BJ)": 1.72, "CCSD(T)": 1.68}], "agreement": {"margin": 0.05, "all methods": {"on_each_member's_sign": {"agree": 2, "disagree": 0}, "on_each_pair's_order": {"agree": 0, "disagree": 0, "too_close_to_tell": 1}}, "PBE0-D3(BJ) against ωB97M-V": {"on_each_member's_sign": {"agree": 2, "disagree": 0}, "on_each_pair's_order": {"agree": 0, "disagree": 0, "too_close_to_tell": 1}, "mean_difference": -0.04, "mean_absolute_difference_as_percent_of_the_mean_size": 2.3, "mean_absolute_difference_in_changes_between_members_as_percent_of_their_mean_size": null}, "r²SCAN-D4 against ωB97M-V": {"on_each_member's_sign": {"agree": 2, "disagree": 0}, "on_each_pair's_order": {"agree": 0, "disagree": 0, "too_close_to_tell": 1}, "mean_difference": -0.21, "mean_absolute_difference_as_percent_of_the_mean_size": 11.9, "mean_absolute_difference_in_changes_between_members_as_percent_of_their_mean_size": null}, "B2GP-PLYP-D3(BJ) against ωB97M-V": {"on_each_member's_sign": {"agree": 2, "disagree": 0}, "on_each_pair's_order": {"agree": 0, "disagree": 0, "too_close_to_tell": 1}, "mean_difference": -0.035, "mean_absolute_difference_as_percent_of_the_mean_size": 2.0, "mean_absolute_difference_in_changes_between_members_as_percent_of_their_mean_size": null}, "CCSD(T) against ωB97M-V": {"on_each_member's_sign": {"agree": 2, "disagree": 0}, "on_each_pair's_order": {"agree": 0, "disagree": 0, "too_close_to_tell": 1}, "mean_difference": -0.06, "mean_absolute_difference_as_percent_of_the_mean_size": 3.4, "mean_absolute_difference_in_changes_between_members_as_percent_of_their_mean_size": null}}}]}